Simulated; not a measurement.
{"formula": "TaSeS", "space_group": "P3m1", "property": "orbital make-up of the electronic states", "method": {"name": "r²SCAN+rVV10, with Löwdin's projections of the states", "program": "our DFT code", "known_error": "In our tests on 61 crystals, our DFT code and VASP agreed within 0.05 eV on a centre and 1 point on a share nine times in ten, but another choice of orbitals often changes a share by 10 to 60% of itself, and typically moves a centre by 0.1 eV, or by 0.3 for an early metal's d and 0.7 for a metal's p."}, "notes": ["Our DFT code projects the states on free atoms' orbitals, made orthogonal by Löwdin's method, and our own script averages over energy, so counts and shares are approximate.", "A shell's centre is the mean energy of the middle 80% of its filled states, over all its element's atoms, and its marks are the means around their 10% and 90% points. Its count includes its share of the bonds, so a formally empty shell has one too.", "Energies are from the Fermi level, and states are counted down to −17 eV. A shell may have gaps between its marks, so its centre is a mean and needn't be a level. Weight in a distant band can pull a mark far out, and the centre too.", "Densities of states are of both spins, and are converged to about 5%, except beside narrow peaks and in dips. Those at the Fermi level are averaged over about 0.1 eV, so beside a steep edge they take in its tail.", "The rest of the states lies in shells that aren't named, such as most elements' outer s, or in no orbital, as between the atoms. Most metals' empty p shells aren't projected on, so their neighbours' counts and shares take in part of that weight.", "These states are calculated without spin–orbit coupling, which would split Se 4p and Ta 5d."], "values": {"filled_shells": {"Ta 5d": {"electrons_per_atom": 3.8, "centre_eV": null, "lower_mark_eV": null, "upper_mark_eV": -0.5}, "Se 4p": {"electrons_per_atom": 4.3, "centre_eV": -3.8, "lower_mark_eV": -6.0, "upper_mark_eV": -1.9}, "S 3p": {"electrons_per_atom": 4.4, "centre_eV": -4.26, "lower_mark_eV": -6.2, "upper_mark_eV": -2.1}}, "states_at_the_fermi_level_per_eV_per_atom": 0.52, "mean_states_per_eV_per_atom_in_ranges_from_the_fermi_level": {"−1.5 to 0 eV": 0.27, "−0.3 to 0 eV": 0.43, "0 to 0.3 eV": 0.63, "0 to 1.5 eV": 0.49}, "shares_at_the_fermi_level_percent": {"Ta 5d": 71, "S 3p": 13, "Se 4p": 11, "the rest": 4}, "states_at_the_fermi_level_per_eV_per_atom_of_its_element": {"Ta 5d": 1.12, "Se 4p": 0.18, "S 3p": 0.2}}, "structure": {"cell": {"a": 3.425, "c": 6.127}, "sites": [["Ta", "1a", 0, 0, 0], ["Se", "1b", "1/3", "2/3", 0.2732], ["S", "1c", "2/3", "1/3", 0.7586]], "relaxed_in": "r²SCAN+rVV10", "starting_structure": "a calculated one from the Materials Project"}, "ground_state": {"method": "r²SCAN+rVV10", "program": "our DFT code", "energy_above_hull_meV_per_atom": 33, "magnetic_order": "none"}, "notes_on_the_results": {"notes": ["Part of Ta 5d lies far down, among the s bands, which pull its lower mark down to −10.1 eV, and can pull its centre too, which comes out at −3.94 eV, so neither is given as a value.", "Within 1.5 eV of the Fermi level the density of states, per eV and atom and averaged over about 0.1 eV, is highest (0.64) at +0.15 eV. It stays above half of that from −0.47 to +0.47 eV. Within 1.5 eV of the Fermi level it is lowest (0.11) at −1.25 eV.", "The remaining notes are on the crystal's structure and ground state.", "Another structure of this formula, one from our own calculations in space group Pmma, lies 31 meV per atom below the crystal."]}, "run_times": {"this_property": ["Our DFT code, r²SCAN+rVV10 single point with density of states (3 atoms, 864 k-points, 5,324-point k-mesh for the density of states): 35 s on 4 vCPUs (Intel Xeon)."]}}